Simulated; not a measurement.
{"formula": "Rb2Si3B2O10", "space_group": "Fdd2", "property": "spin–orbit splittings at the band edges", "method": {"name": "r²SCAN with spin–orbit coupling", "program": "dft", "known_error": "In our tests on 11 semiconductors with no atom heavier than tellurium, r²SCAN's split-off energies were typically 5% under the measured ones (in Carrier and Wei, arXiv:cond-mat/0403409), while its gaps are usually too narrow, and its spin splittings have had only one test against measurement (Sakano et al., arXiv:1205.3005)."}, "notes": ["The bands, and so the gap, were made self-consistent with spin–orbit coupling, with no atom moved.", "The remaining notes are on the crystal's structure and ground state.", "The gap in r²SCAN is typically 20 to 30% too narrow, by our tests."], "structure": {"cell": {"a": 16.408, "b": 17.732, "c": 6.085}, "sites": [["Rb", "16b", 0.0447, 0.196, 0], ["Si", "8a", 0, 0, 0.8996], ["Si", "16b", 0.0475, 0.086, 0.491], ["B", "16b", 0.0953, 0.4571, 0.7623], ["O", "16b", 0.0482, 0.417, 0.9297], ["O", "16b", 0.0571, 0.0531, 0.743], ["O", "16b", 0.0579, 0.4468, 0.5443], ["O", "16b", 0.0721, 0.1746, 0.4993], ["O", "16b", 0.104, 0.038, 0.322]], "relaxed_in": "r²SCAN", "starting_structure": "a guess, made by putting other elements into another crystal's structure, and relaxing or resizing it with learned potentials"}, "values": {"r²SCAN_gap_without_the_coupling_eV": 6.22, "r²SCAN_gap_with_the_coupling_eV": 6.22, "valence_top_at": "Γ", "conduction_bottom_at": "Γ", "valence_spin_splitting_meV": 0, "valence_spin_splitting_coefficient_α_eV_Å": "under 0.05", "conduction_spin_splitting_meV": 0, "conduction_spin_splitting_coefficient_α_eV_Å": "under 0.05"}, "ground_state": {"method": "r²SCAN", "program": "dft", "energy_above_hull_meV_per_atom": 0, "magnetic_order": "none"}, "notes_on_the_results": {"notes": ["Without the coupling, neither edge is a threefold level that lies clear of the other bands, so no split-off energy is given.", "Spins at the valence edge: the band's two branches lie within 1 meV of each other. Near Γ they have no splitting that is linear in k, or one with a coefficient under 0.05 eV Å.", "Spins at the conduction edge: the band's two branches lie within 1 meV of each other. Near Γ they have no splitting that is linear in k, or one with a coefficient under 0.05 eV Å."]}, "run_times": {"this_property": ["r²SCAN+SOC single point with band energies (34 atoms, 24 k-points, with a search for the band edges over many further k-points): 2.5 min on 16 vCPUs (Intel Xeon)."]}}